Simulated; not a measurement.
{"formula": "Ba3AsN", "space_group": "P6_3/mmc", "property": "Bader charges", "method": {"name": "r²SCAN+rVV10, with Bader's analysis of the density", "program": "our DFT code", "known_error": "In our tests on over 100 crystals, our DFT code's and VASP's mean charges of an element differed by 0.01 e in the median, and by about 0.3 e at most, in perchlorates, where our DFT code's match a calculation with all the electrons."}, "notes": ["A Bader charge is not an oxidation state: in a salt it's usually smaller, and in an alloy it also counts how the atoms share the space.", "Our own script averages the atoms' charges, and gives any maximum of the density on a bond between two like atoms of a non-metal or metalloid to those atoms."], "caution": "The crystal's structure or ground state is in some doubt; see the notes after the results.", "values": {"mean_charges_e": {"Ba": 1.23, "As": -1.93, "N": -1.77}, "mean_basin_volumes_Å3": {"Ba": 27.9, "As": 48.5, "N": 16.6}}, "structure": {"cell": {"a": 7.27, "c": 6.51}, "sites": [["Ba", "6h", 0.8351, 0.6702, 0.25], ["As", "2c", "1/3", "2/3", 0.25], ["N", "2a", 0, 0, 0]], "relaxed_in": "r²SCAN+rVV10", "starting_structure": "a calculated one from the Open Quantum Materials Database"}, "ground_state": {"method": "r²SCAN+rVV10", "program": "our DFT code", "energy_above_hull_meV_per_atom": 0, "magnetic_order": "none"}, "notes_on_the_results": {"notes": ["The remaining notes are on the crystal's structure and ground state.", "At its size, the gap in r²SCAN+rVV10 is typically 20 to 40% too narrow, by our tests, and can be under half the real one."]}, "run_times": {"this_property": ["Our DFT code, r²SCAN+rVV10 single point with Bader charges (10 atoms, 150 k-points): 19 s on 4 vCPUs (AMD EPYC)."]}}